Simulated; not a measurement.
{"formula": "KCuRhBr6", "space_group": "C2", "property": "magnetic ground state among collinear orders", "method": {"name": "r²SCAN+U+rVV10 (U = 3 eV on Cu)", "program": "dft", "known_error": "It can choose the wrong order, or give one to a crystal that really has none, and on three antiferromagnets of divalent Cu in our tests, r²SCAN with a U made the strongest coupling 1.3 to 1.9 times the measured one. Its competing phases and elements may have used any of our builds. Put on one zero, their energies agreed within 0.13 meV per atom in nine of ten, but about one magnetic run in fifty ended in another state."}, "notes": ["The moments are spins alone, and a site's is that within a sphere whose radius is about 0.4 of its atom's shortest bond.", "A label such as Br1 counts that element's sites, in the structure's order.", "In our tests on five chlorides and bromides, the gap in r²SCAN with a U was up to 1.5 eV too narrow.", "Where Cu is beyond divalent, the gap and the moments can be false: r²SCAN with a U gave both to LaCuO₃, whose films are paramagnetic metals (Wang et al., arXiv:2504.07369, 2025).", "With a U, an order of the d orbitals can distort a crystal far more than it really does."], "caution": "Some of these results are doubtful; see the notes after them.", "values": {"magnetic_order": "ferromagnetic", "kind_of_order_is_decided_in_this_method": false, "net_moment_μB_per_formula_unit": 1.0, "magnetisation_T": 0.044, "site_moments_μB": {"Cu": 0.5, "Rh": 0.03, "Br1": 0.08, "Br3": 0.08}, "list_of_orders": [{"order": "spins opposed in none of the Cu–Cu pairs at 6.46 Å and all at 7.15 Å", "energy_meV_per_magnetic_atom": -0.3}, {"order": "parallel spins", "energy_meV_per_magnetic_atom": 0}, {"order": "spins opposed in all of the Cu–Cu pairs at 6.46 Å and none at 7.15 Å", "energy_meV_per_magnetic_atom": 0.2}, {"order": "spins opposed in all of the Cu–Cu pairs at 6.46 Å and all at 7.15 Å", "energy_meV_per_magnetic_atom": 0.3}]}, "structure": {"cell": {"a": 6.705, "b": 11.036, "c": 7.154, "beta": 92.29}, "sites": [["K", "2a", 0, 0, 0], ["Cu", "2b", 0, 0.6803, 0.5], ["Rh", "2b", 0, 0.3466, 0.5], ["Br", "4c", 0.1306, 0.5153, 0.7032], ["Br", "4c", 0.1641, 0.1988, 0.7162], ["Br", "4c", 0.1922, 0.8355, 0.6812]], "relaxed_in": "r²SCAN+U+rVV10 (U = 3 eV on Cu)", "starting_structure": "a calculated one from the Alexandria database"}, "ground_state": {"method": "r²SCAN+U+rVV10", "program": "dft", "energy_above_hull_meV_per_atom": 59}, "notes_on_the_results": {"notes": ["By their coarse meshes of k-points, the list's energies can be several meV off.", "The lowest orders that were compared lie within 1 meV per magnetic atom of each other, so in this method the crystal would order only below about 10 K, if at all, unless other pairs of spins couple more strongly.", "The crystal's relaxation began in space group P312 with 9 atoms in the primitive cell, and didn't keep that symmetry.", "The magnetic order is undecided, since the lowest states are too close to rank with confidence. One of them has opposed spins and no net moment, and the values are for another.", "No state is clearly lower than this one, of those found from seven collinear starts. The list's distances and energies, per Cu, are from rougher runs with fewer k-points, on the structure relaxed from parallel spins. With the full k-points, and relaxed only where that promised a gain, the best other state lies 0.3 meV per Cu lower. That is so slight that parallel spins are shown by convention. The gap depends on the order: in r²SCAN+U+rVV10 and on the same k-points, another state, with opposed spins and no net moment, has a gap that is 0.08 eV wider. The list leaves out further states, from +0.3 up.", "The electrons with a U may settle in several states, and this is the lowest that a search found in this cell. The orbitals with a U have less symmetry than the starting structure, and the atoms were free to follow. A run that starts from free atoms' orbitals, with high parallel spins, ends instead in a metal. That lies 12 meV per atom above the lowest state that a search of the orbitals finds, with both on a starting guess that a learned potential had relaxed and DFT hadn't."]}}